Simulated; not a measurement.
{"material": "amorphous Hf₀.₅Sc₀.₅O₁.₅N₀.₁₇ on monolayer MoTe₂", "family": "amorphous insulators on monolayer channels", "design": {"channel": "MoTe2", "host": "Hf", "guest": "Sc", "share": 0.5, "nitrogen": 0.1}, "what": "one periodic stack of amorphous Hf₀.₅Sc₀.₅O₁.₅N₀.₁₇ and monolayer MoTe₂, with two interfaces", "formula": "Hf27Mo12Sc27H8N9O85Te24", "method": "A stack is periodic, with one perfect trigonal prismatic sheet of 12 formula units between the two faces of a film of the insulator. The film was melted and quenched alone by the learned potential PET-MAD, with every mass set to 25 u, and four hydrogens on each face, which extra anions balance (two H₂O in an oxide). Restraints kept it within 21 Å, the anions apart, and each hydrogen on an anion near its face. That potential, with D3's dispersion, laid the sheet on the film and set the stack's height. Then r²SCAN+rVV10 relaxed its atoms for up to about eight steps at Γ, and r²SCAN at one other k-point lined up the sheet and the film's middle by the potentials at their atoms. The insulator's edges are medians over 6 cells of the glass alone, which PET-MAD quenched and r²SCAN relaxed. They are from PBE0 with 1/ε∞ of exact exchange, in one snapshot of PET-MAD's zero-point and 300 K vibrations. The sheet is cut from the 2H crystal, as r²SCAN+rVV10 relaxes that. Its edges are the free sheet's in HSE06, each moved as spin–orbit coupling moves r²SCAN's. The code is our DFT code, but for the crystal, the spin–orbit shifts and the glass's ε∞, which are VASP's.", "check_against_measurements": {"summary": "This method failed its check, against 20 barriers for holes by photoemission on MoS₂ and WS₂ of one or more layers. A change of insulator was 1.31 eV off (root mean square), where 0.5 was allowed and predicting no change gives 1.28. The values were 1.0 eV off, and the worst, one each of TiO₂ and ZnO, 2.5 eV. Three changes of channel on silica were 0.95 eV off, against 0.57. Six conduction edges by internal photoemission were from 0.4 eV too low to 1.4 eV too high. These figures are from before hydrogen was tethered to the anions in the melt. The channel's gap, which the barrier for electrons subtracts, is unchecked, as are the density, the permittivity and the bonds.", "properties": {}}, "caveats": ["The barriers rest on the dipoles of the film's faces, which the potential and the assumed amount of hydrogen set, and the standard errors leave that out. The potential feels no long-range field, and nothing keeps a film unpolarised. So a stack's barriers are for the film's middle, between faces whose own can differ by 2 eV. An insulator that is grown on a sheet may meet it quite differently, and its screening of the sheet's gap isn't included.", "A stack has a gap if r²SCAN gives it over 0.3 eV at its one k-point. The others are averaged in, and the mean is unsound if they are the majority.", "By our own rule, a cell is partly crystallised if its cations' strongest Bragg peak is over half a perfect crystal's. Glassy ones have 0.15 to 0.4 of it, and some lie between.", "The hybrid's gaps of these glasses can miss those of real films by about 2 eV either way. Silica's is 9.9 eV against a measured 8.9 (Afanas'ev and Stesmans, 2000).", "The quick quench leaves defects in some films, such as molecules of water, or silicon with under four anions."], "this_stack": {"electron_barrier_ev": 2.047, "hole_barrier_ev": 1.637, "r2scan_gap_at_one_k_point_ev": 1.526}, "mean_of_all_stacks": {"electron_barrier_ev": 1.89, "hole_barrier_ev": 1.794, "percent_with_a_gap": 100.0}, "partly_crystallised": false, "strongest_bragg_peak_of_the_cations": 0.318, "closest_pair_across_without_hydrogen": {"atoms": "Te–O", "angstrom": 3.25}, "hydrogens_on_no_anion": 0, "oxygens_with_two_or_more_hydrogens": 0, "quench_ps": 14.4, "structure_from_learned_potential": {"lattice_angstrom": [[12.271, 0.0, 0.0], [-6.135, 10.627, 0.0], [0.0, 0.0, 27.206]], "sites_fractional": [["Mo", 0.1926, 0.6625, 0.078], ["Te", 0.8563, 0.3269, 0.0133], ["Te", 0.8565, 0.329, 0.1454], ["Mo", 0.3572, 0.9957, 0.0788], ["Te", 0.024, 0.661, 0.0124], ["Te", 0.0262, 0.6629, 0.1425], ["Mo", 0.1899, 0.1615, 0.0791], ["Te", 0.8564, 0.829, 0.0127], ["Te", 0.8592, 0.8282, 0.1445], ["Mo", 0.3573, 0.495, 0.0791], ["Te", 0.0228, 0.1617, 0.0134], ["Te", 0.0234, 0.162, 0.1452], ["Mo", 0.5243, 0.8279, 0.0797], ["Te", 0.19, 0.4935, 0.0129], ["Te", 0.1903, 0.4956, 0.1446], ["Mo", 0.5238, 0.3285, 0.079], ["Te", 0.1915, 0.9967, 0.0123], ["Te", 0.1897, 0.9947, 0.1448], ["Mo", 0.6906, 0.6617, 0.0788], ["Te", 0.3567, 0.3281, 0.0131], ["Te", 0.3566, 0.3279, 0.145], ["Mo", 0.8567, 0.9951, 0.0795], ["Te", 0.5232, 0.6615, 0.0133], ["Te", 0.5243, 0.6608, 0.1454], ["Mo", 0.69, 0.1616, 0.0798], ["Te", 0.359, 0.8293, 0.0127], ["Te", 0.3587, 0.8297, 0.1446], ["Mo", 0.8564, 0.4943, 0.0786], ["Te", 0.5245, 0.1621, 0.0132], ["Te", 0.5228, 0.1619, 0.1453], ["Mo", 0.0249, 0.8298, 0.0777], ["Te", 0.6899, 0.4944, 0.0127], ["Te", 0.6905, 0.4949, 0.1449], ["Mo", 0.0226, 0.3282, 0.0794], ["Te", 0.6887, 0.9937, 0.0144], ["Te", 0.6909, 0.9954, 0.1459], ["Hf", 0.2854, 0.3167, 0.3588], ["O", 0.7939, 0.0876, 0.3222], ["O", 0.1905, 0.8405, 0.5163], ["O", 0.7011, 0.4284, 0.7206], ["Sc", 0.6874, 0.4883, 0.4807], ["O", 0.6095, 0.5635, 0.5256], ["O", 0.8921, 0.7273, 0.3526], ["O", 0.6087, 0.2835, 0.4962], ["O", 0.9803, 0.0157, 0.6549], ["O", 0.4373, 0.3101, 0.5651], ["Hf", 0.423, 0.4974, 0.6921], ["Hf", 0.4072, 0.2382, 0.4923], ["Hf", 0.1959, 0.7846, 0.5875], ["O", 0.595, 0.174, 0.735], ["O", 0.7473, 0.8032, 0.6801], ["Sc", 0.3314, 0.7599, 0.6986], ["O", 0.0259, 0.806, 0.6029], ["O", 0.4322, 0.9852, 0.3309], ["O", 0.5495, 0.1673, 0.4028], ["Hf", 0.0821, 0.103, 0.4549], ["O", 0.7394, 0.8345, 0.2512], ["O", 0.15, 0.4462, 0.5918], ["O", 0.7287, 0.1498, 0.5026], ["Hf", 0.0657, 0.5554, 0.48], ["O", 0.0056, 0.6566, 0.4457], ["Sc", 0.0835, 0.7672, 0.3042], ["O", 0.4994, 0.8988, 0.4799], ["Hf", 0.5124, 0.0173, 0.7744], ["N", 0.7389, 0.4255, 0.4064], ["O", 0.3053, 0.0814, 0.4512], ["Sc", 0.4272, 0.8, 0.4051], ["O", 0.2783, 0.9467, 0.625], ["O", 0.6006, 0.7829, 0.5491], ["O", 0.1689, 0.9124, 0.3522], ["O", 0.2772, 0.3382, 0.7193], ["O", 0.8259, 0.8691, 0.5767], ["O", 0.1122, 0.3669, 0.5078], ["O", 0.0288, 0.1982, 0.7326], ["Sc", 0.0306, 0.6618, 0.7003], ["Hf", 0.565, 0.3261, 0.3653], ["Hf", 0.9321, 0.1747, 0.3726], ["O", 0.8476, 0.2183, 0.8073], ["O", 0.228, 0.785, 0.2591], ["O", 0.6554, 0.9914, 0.7465], ["Hf", 0.3692, 0.1334, 0.6049], ["N", 0.6044, 0.7168, 0.3589], ["Sc", 0.3136, 0.5878, 0.6111], ["O", 0.1947, 0.1306, 0.6027], ["O", 0.5002, 0.7464, 0.2689], ["O", 0.3439, 0.0148, 0.7825], ["Sc", 0.8521, 0.775, 0.2848], ["Sc", 0.4419, 0.6108, 0.3151], ["O", 0.2471, 0.6397, 0.5012], ["Sc", 0.9107, 0.1854, 0.63], ["Sc", 0.7309, 0.7522, 0.5101], ["N", 0.108, 0.159, 0.3769], ["O", 0.8542, 0.9198, 0.339], ["O", 0.7632, 0.1647, 0.4016], ["O", 0.1526, 0.5202, 0.4236], ["O", 0.2695, 0.4448, 0.3181], ["O", 0.341, 0.6959, 0.3427], ["Sc", 0.8998, 0.587, 0.3845], ["O", 0.0258, 0.8955, 0.2794], ["O", 0.0092, 0.3427, 0.3513], ["O", 0.4987, 0.4557, 0.3488], ["O", 0.8163, 0.1181, 0.912], ["Hf", 0.9265, 0.8953, 0.7124], ["O", 0.3241, 0.878, 0.4192], ["Hf", 0.6673, 0.8319, 0.6183], ["Hf", 0.7223, 0.2744, 0.4432], ["O", 0.3753, 0.5392, 0.5418], ["O", 0.1066, 0.2608, 0.6446], ["Hf", 0.8623, 0.6199, 0.5838], ["Sc", 0.6905, 0.2684, 0.5603], ["Hf", 0.8383, 0.3882, 0.7047], ["O", 0.5794, 0.061, 0.8422], ["O", 0.237, 0.2415, 0.5012], ["N", 0.1629, 0.6537, 0.6428], ["Sc", 0.7144, 0.5884, 0.6901], ["O", 0.5731, 0.1989, 0.6261], ["O", 0.3334, 0.4149, 0.6212], ["O", 0.9022, 0.7227, 0.714], ["Hf", 0.9268, 0.2354, 0.5105], ["O", 0.3623, 0.7698, 0.5806], ["Hf", 0.0096, 0.961, 0.5851], ["Hf", 0.4364, 0.7365, 0.5181], ["O", 0.5088, 0.3862, 0.4455], ["Sc", 0.7915, 0.7988, 0.3992], ["O", 0.5461, 0.8393, 0.6734], ["N", 0.9343, 0.1326, 0.4523], ["O", 0.5705, 0.6173, 0.7333], ["Hf", 0.8508, 0.1167, 0.7533], ["O", 0.2999, 0.5672, 0.6924], ["O", 0.5917, 0.9787, 0.2801], ["Sc", 0.5421, 0.2756, 0.6913], ["N", 0.3512, 0.164, 0.68], ["O", 0.4105, 0.0941, 0.5369], ["Sc", 0.2752, 0.9774, 0.708], ["O", 0.973, 0.5116, 0.7431], ["O", 0.7292, 0.0212, 0.6225], ["O", 0.8775, 0.7136, 0.5188], ["Sc", 0.1468, 0.5178, 0.3516], ["O", 0.0438, 0.6059, 0.3417], ["Sc", 0.4075, 0.8424, 0.2869], ["Sc", 0.0344, 0.8223, 0.4796], ["Sc", 0.3377, 0.0281, 0.3791], ["O", 0.3258, 0.4203, 0.4173], ["Hf", 0.6774, 0.8895, 0.3136], ["O", 0.7138, 0.6151, 0.6154], ["Sc", 0.6936, 0.0031, 0.4516], ["Hf", 0.533, 0.5677, 0.4123], ["Sc", 0.0461, 0.972, 0.3495], ["O", 0.0565, 0.9832, 0.5143], ["Hf", 0.5167, 0.4987, 0.5877], ["O", 0.6342, 0.2635, 0.3147], ["Hf", 0.1885, 0.3052, 0.5707], ["N", 0.8849, 0.5228, 0.6482], ["O", 0.5979, 0.936, 0.3824], ["Hf", 0.0179, 0.4892, 0.611], ["O", 0.4311, 0.9546, 0.7016], ["O", 0.5365, 0.4356, 0.6626], ["Hf", 0.1785, 0.1632, 0.6823], ["O", 0.7625, 0.4539, 0.5502], ["N", 0.8999, 0.6405, 0.2595], ["O", 0.3707, 0.2089, 0.3549], ["O", 0.9984, 0.9205, 0.4244], ["O", 0.8316, 0.9388, 0.7608], ["Hf", 0.7448, 0.1865, 0.866], ["O", 0.799, 0.1864, 0.6947], ["O", 0.7473, 0.3338, 0.892], ["Sc", 0.2693, 0.4881, 0.4713], ["O", 0.9857, 0.3709, 0.6692], ["O", 0.9948, 0.1604, 0.5643], ["O", 0.1185, 0.9986, 0.7228], ["O", 0.198, 0.7899, 0.7257], ["O", 0.9068, 0.3806, 0.4763], ["Sc", 0.616, 0.0424, 0.6737], ["O", 0.871, 0.2938, 0.5808], ["Hf", 0.6268, 0.1036, 0.3377], ["O", 0.7432, 0.8754, 0.4579], ["N", 0.7089, 0.6398, 0.4393], ["Sc", 0.3546, 0.9554, 0.4846], ["O", 0.4391, 0.797, 0.7686], ["O", 0.0288, 0.603, 0.553], ["O", 0.5061, 0.6354, 0.6305], ["Sc", 0.132, 0.376, 0.7029], ["Sc", 0.6276, 0.8099, 0.7326], ["O", 0.4456, 0.6589, 0.4491], ["H", 0.2049, 0.7624, 0.2252], ["H", 0.9186, 0.6422, 0.223], ["H", 0.8598, 0.5483, 0.2693], ["H", 0.6627, 0.787, 0.2324], ["H", 0.8347, 0.0516, 0.916], ["H", 0.7516, 0.4135, 0.8934], ["H", 0.3917, 0.7411, 0.7949], ["H", 0.2912, 0.0039, 0.8101]]}, "structure_after_r2scan": {"lattice_angstrom": [[12.271, 0.0, 0.0], [-6.135, 10.627, 0.0], [0.0, 0.0, 27.206]], "sites_fractional": [["Mo", 0.2322, 0.636, 0.0834], ["Te", 0.8965, 0.3028, 0.0172], ["Te", 0.8952, 0.3024, 0.1502], ["Mo", 0.3961, 0.9699, 0.0834], ["Te", 0.0636, 0.6358, 0.0177], ["Te", 0.064, 0.6351, 0.1478], ["Mo", 0.2291, 0.1358, 0.0837], ["Te", 0.8963, 0.8034, 0.0178], ["Te", 0.8969, 0.8038, 0.1493], ["Mo", 0.395, 0.4678, 0.0838], ["Te", 0.0621, 0.1365, 0.0179], ["Te", 0.063, 0.1369, 0.1504], ["Mo", 0.5634, 0.8028, 0.0846], ["Te", 0.2295, 0.4686, 0.0174], ["Te", 0.2299, 0.4694, 0.1502], ["Mo", 0.562, 0.302, 0.0831], ["Te", 0.2297, 0.97, 0.0172], ["Te", 0.2297, 0.9701, 0.15], ["Mo", 0.7302, 0.6352, 0.0838], ["Te", 0.395, 0.302, 0.0173], ["Te", 0.3958, 0.3015, 0.1499], ["Mo", 0.8961, 0.9701, 0.0842], ["Te", 0.5629, 0.6358, 0.0183], ["Te", 0.5625, 0.6337, 0.1497], ["Mo", 0.7295, 0.1369, 0.0833], ["Te", 0.3981, 0.8033, 0.0177], ["Te", 0.3973, 0.8043, 0.1498], ["Mo", 0.8948, 0.4675, 0.0833], ["Te", 0.5628, 0.1358, 0.0169], ["Te", 0.5626, 0.1364, 0.1498], ["Mo", 0.064, 0.8041, 0.0834], ["Te", 0.7293, 0.4692, 0.0173], ["Te", 0.7278, 0.4668, 0.1495], ["Mo", 0.0626, 0.3036, 0.084], ["Te", 0.7288, 0.9676, 0.0188], ["Te", 0.7301, 0.9725, 0.1502], ["Hf", 0.2775, 0.3205, 0.357], ["O", 0.7871, 0.0924, 0.3201], ["O", 0.1828, 0.8476, 0.5147], ["O", 0.6916, 0.4383, 0.7191], ["Sc", 0.6816, 0.4937, 0.4794], ["O", 0.5971, 0.5653, 0.5231], ["O", 0.8866, 0.7309, 0.3515], ["O", 0.6, 0.2897, 0.4947], ["O", 0.9682, 0.0262, 0.6534], ["O", 0.4266, 0.3179, 0.564], ["Hf", 0.413, 0.5054, 0.6906], ["Hf", 0.3991, 0.2459, 0.491], ["Hf", 0.1869, 0.7931, 0.5862], ["O", 0.5909, 0.1842, 0.7319], ["O", 0.737, 0.8124, 0.6787], ["Sc", 0.3214, 0.7684, 0.6987], ["O", 0.0152, 0.8149, 0.6017], ["O", 0.4244, 0.9846, 0.3305], ["O", 0.5416, 0.171, 0.401], ["Hf", 0.0738, 0.1084, 0.4536], ["O", 0.7308, 0.8289, 0.2505], ["O", 0.1398, 0.4538, 0.5905], ["O", 0.7189, 0.1539, 0.5011], ["Hf", 0.056, 0.5585, 0.4794], ["O", 0.9956, 0.6596, 0.4451], ["Sc", 0.0807, 0.774, 0.3034], ["O", 0.4916, 0.9032, 0.4781], ["Hf", 0.5048, 0.0294, 0.7727], ["N", 0.731, 0.4286, 0.4047], ["O", 0.3003, 0.089, 0.4499], ["Sc", 0.4181, 0.8054, 0.4034], ["O", 0.2684, 0.9545, 0.6243], ["O", 0.5875, 0.7824, 0.5482], ["O", 0.1628, 0.9185, 0.3512], ["O", 0.2668, 0.3465, 0.7179], ["O", 0.8151, 0.8765, 0.575], ["O", 0.1011, 0.374, 0.5069], ["O", 0.0186, 0.2069, 0.7318], ["Sc", 0.0192, 0.67, 0.6987], ["Hf", 0.5562, 0.3302, 0.3637], ["Hf", 0.9239, 0.1794, 0.371], ["O", 0.8395, 0.228, 0.8065], ["O", 0.2236, 0.7889, 0.2578], ["O", 0.6459, 1.0, 0.7454], ["Hf", 0.3589, 0.1412, 0.6037], ["N", 0.5994, 0.7196, 0.3579], ["Sc", 0.3009, 0.597, 0.6108], ["O", 0.1853, 0.1385, 0.6018], ["O", 0.496, 0.7483, 0.2684], ["O", 0.3367, 0.0281, 0.7802], ["Sc", 0.8462, 0.775, 0.2836], ["Sc", 0.4361, 0.6116, 0.314], ["O", 0.2379, 0.6431, 0.4999], ["Sc", 0.9013, 0.1908, 0.6294], ["Sc", 0.7195, 0.756, 0.5089], ["N", 0.0993, 0.1635, 0.3763], ["O", 0.8469, 0.9228, 0.3376], ["O", 0.755, 0.1688, 0.3995], ["O", 0.1426, 0.5241, 0.4225], ["O", 0.2614, 0.4478, 0.3161], ["O", 0.3351, 0.6986, 0.3415], ["Sc", 0.8945, 0.59, 0.3829], ["O", 0.019, 0.8989, 0.2785], ["O", 0.0027, 0.3474, 0.3498], ["O", 0.4896, 0.4599, 0.3469], ["O", 0.7888, 0.1146, 0.91], ["Hf", 0.9165, 0.9049, 0.7104], ["O", 0.3161, 0.8837, 0.4186], ["Hf", 0.6559, 0.8372, 0.6169], ["Hf", 0.7127, 0.2771, 0.4416], ["O", 0.3641, 0.5423, 0.5411], ["O", 0.0967, 0.2696, 0.6434], ["Hf", 0.8524, 0.6281, 0.5827], ["Sc", 0.6808, 0.2743, 0.559], ["Hf", 0.8271, 0.3949, 0.7037], ["O", 0.5688, 0.0831, 0.8402], ["O", 0.2282, 0.2491, 0.4995], ["N", 0.1544, 0.6605, 0.6411], ["Sc", 0.7039, 0.5975, 0.6886], ["O", 0.5643, 0.2077, 0.6247], ["O", 0.322, 0.4216, 0.6208], ["O", 0.8918, 0.7323, 0.7119], ["Hf", 0.9166, 0.2397, 0.5095], ["O", 0.3521, 0.7783, 0.5778], ["Hf", 0.9985, 0.971, 0.5834], ["Hf", 0.4255, 0.7401, 0.5162], ["O", 0.5009, 0.3894, 0.4425], ["Sc", 0.7853, 0.8025, 0.3981], ["O", 0.5348, 0.8466, 0.6724], ["N", 0.925, 0.1371, 0.4512], ["O", 0.5617, 0.6259, 0.7315], ["Hf", 0.841, 0.1248, 0.7529], ["O", 0.2888, 0.5744, 0.6922], ["O", 0.5852, 0.9815, 0.2784], ["Sc", 0.5335, 0.2851, 0.6893], ["N", 0.3421, 0.1735, 0.6787], ["O", 0.4022, 0.1019, 0.5361], ["Sc", 0.2645, 0.9855, 0.7068], ["O", 0.961, 0.5194, 0.7417], ["O", 0.7189, 0.0271, 0.6216], ["O", 0.8665, 0.7177, 0.5172], ["Sc", 0.1419, 0.523, 0.3501], ["O", 0.0399, 0.6118, 0.3406], ["Sc", 0.4024, 0.8442, 0.2852], ["Sc", 0.0254, 0.8264, 0.4784], ["Sc", 0.3318, 0.034, 0.3777], ["O", 0.3169, 0.4244, 0.4153], ["Hf", 0.6718, 0.8925, 0.3126], ["O", 0.7036, 0.626, 0.6131], ["Sc", 0.6857, 0.0063, 0.45], ["Hf", 0.5254, 0.5721, 0.4111], ["Sc", 0.0391, 0.9769, 0.3481], ["O", 0.0481, 0.9886, 0.5132], ["Hf", 0.5046, 0.5066, 0.5855], ["O", 0.6236, 0.2653, 0.3131], ["Hf", 0.1798, 0.3141, 0.5697], ["N", 0.875, 0.5304, 0.6471], ["O", 0.5913, 0.9382, 0.3805], ["Hf", 0.0065, 0.495, 0.6095], ["O", 0.422, 0.9639, 0.7009], ["O", 0.5275, 0.4451, 0.6609], ["Hf", 0.1689, 0.1728, 0.6811], ["O", 0.7533, 0.4602, 0.55], ["N", 0.9007, 0.6432, 0.2589], ["O", 0.3621, 0.2122, 0.3532], ["O", 0.9904, 0.9246, 0.4232], ["O", 0.8228, 0.9473, 0.7594], ["Hf", 0.7351, 0.1994, 0.8648], ["O", 0.791, 0.1929, 0.6936], ["O", 0.7531, 0.3492, 0.8951], ["Sc", 0.2587, 0.4907, 0.4695], ["O", 0.9759, 0.3789, 0.6682], ["O", 0.9859, 0.1655, 0.5632], ["O", 0.1085, 0.0076, 0.7204], ["O", 0.1879, 0.7982, 0.7241], ["O", 0.8957, 0.3848, 0.4754], ["Sc", 0.6064, 0.0508, 0.6722], ["O", 0.8608, 0.299, 0.58], ["Hf", 0.6192, 0.1065, 0.3358], ["O", 0.7352, 0.8793, 0.4568], ["N", 0.7006, 0.6439, 0.4379], ["Sc", 0.3487, 0.9629, 0.4838], ["O", 0.4303, 0.8081, 0.7683], ["O", 0.0196, 0.6106, 0.5519], ["O", 0.4935, 0.6421, 0.6298], ["Sc", 0.1218, 0.3846, 0.7022], ["Sc", 0.6172, 0.8179, 0.7314], ["O", 0.4367, 0.663, 0.4474], ["H", 0.1901, 0.7391, 0.2283], ["H", 0.9175, 0.6454, 0.2223], ["H", 0.8654, 0.5516, 0.2688], ["H", 0.6493, 0.7795, 0.2348], ["H", 0.7615, 0.036, 0.9264], ["H", 0.7503, 0.4243, 0.9011], ["H", 0.3857, 0.7545, 0.7957], ["H", 0.2976, 0.044, 0.8075]]}, "definitions": "The barrier for holes is the channel's valence edge less the insulator's, and that for electrons is the insulator's conduction edge less the channel's. By our own rule, the glass's valence edge passes over one filled level for every 20 anions, which in oxides usually puts it 0.2 to 0.7 eV under the highest, and with nitrogen can put it further. Its conduction edge passes over up to as many empty levels that are spread over fewer than ten atoms.", "run_times": ["r²SCAN and HSE06 on the channel in our DFT code, 2 runs (3 to 12 atoms): 17 to 235 s each on 16 vCPUs (AMD EPYC, Intel Xeon).", "melt, quench and vibrations of the glass with PET-MAD, 6 runs (101 atoms): 1,598 to 2,360 s each on 4 vCPUs (AMD EPYC).", "r²SCAN relaxation of the glass in our DFT code, 6 runs (101 atoms): 128 to 354 s each on 16 vCPUs (AMD EPYC, Intel Xeon).", "levels of the glass in our DFT code, once with HSE06 and twice with dielectric-dependent PBE0, 6 runs (101 atoms): 364 to 923 s each on 16 vCPUs (AMD EPYC, Intel Xeon).", "melt and quench of the film with PET-MAD, 16 runs (156 atoms): 2,751 to 3,419 s each on 4 vCPUs (AMD EPYC).", "relaxation of the sheet on the film with PET-MAD and D3, 16 runs (192 atoms): 539 to 906 s each on 4 vCPUs (AMD EPYC).", "r²SCAN+rVV10 relaxation of the stack in our DFT code, 16 runs (192 atoms): 168 to 335 s each on 16 vCPUs (AMD EPYC, Intel Xeon)."]}